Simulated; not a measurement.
{"step": "Si(CH3)(OC(CH3)(CHC(CH3)(O)))* → acac* + SiCH3*", "abbreviations": {"acac": "acetylacetonate, C5H7O2"}, "face": "Co(0001)", "about": "Part of a network of reactions for the thermal atomic layer deposition of Co on itself. The slab was cut from the crystal at rev-vdW-DF2's lattice (a = 2.478, c = 4.003 Å), and is 6.0 Å thick, with its lowest 50% of atoms held. It's a magnet in rev-vdW-DF2, with up to 1.7 μB on an atom, and the learned potentials that proposed its structures take no spin. In rev-vdW-DF2's tests of this slab with Cl, CO and an adatom, a finer k-mesh than the energies' moved an energy of adsorption by up to 0.02 eV (1.2%), a wider cell (where the site was the same) by 0.01 eV (0.7%), and more held layers by 0.02 eV (0.9%), where the percentages are of those energies' mean size. r²SCAN+rVV10 makes the clean slab a stronger magnet than rev-vdW-DF2 does (1.80 μB an atom against 1.67), and can stand apart on it: counted from CH₄ and H₂, it puts a C atom 0.67 eV higher, against at most 0.13 on the pure metals without spin.", "method": "Plane-wave PAW DFT in our DFT code. rev-vdW-DF2 made the structures and vibrations, from starts that learned potentials proposed, and r²SCAN+rVV10, optB88-vdW and RPBE are single points on those structures. optB88-vdW is close kin to rev-vdW-DF2, so their agreement shows little, and RPBE has no dispersion, so it binds large fragments too weakly. A star marks what is adsorbed. Each fragment is alone in its cell on a clean face, where a film that grows is crowded and rough. Energies are electronic, with no zero-point energy unless they say so. The slab is Co64, with its lowest 32 atoms held, in a cell of 0.85 nm² by 22.5 Å, with a dipole correction. Its k-mesh is 2×2 shifted for structures and 3×3 shifted for energies, which are extrapolated from a Gaussian smearing of 0.2 eV. Each energy had a search for lower electronic states. rev-vdW-DF2's also tested for a magnet, and the other methods have spin only where it found one. Wavenumbers are with the slab held still, so by the reduced mass the stretch of a bond to one of its atoms is too low, by up to about half where that atom is much the lighter. Reactants and products are each at their lowest found, and apart, from runs that aren't among those timed here. Atoms count as bonded within 1.22 times the sum of their covalent radii plus 0.1 Å, and hollows of different stacking aren't told apart.", "search": "The learned potential PET-MAD began 18 scans and 40 guesses with the bonds half made, and refined the lowest, which it also tried at 24 other places. Another learned potential climbed from 32 copies of the lowest tops. DFT tried 4 of the lowest paths, and a lower one may exist. Moves between sites and conformers are taken to be faster than the step. One calculator jumped between all these structures, which is the likely cause of any warning on its trajectory's energy.", "known_errors": ["Against 15 barriers of small molecules on Ru, Rh, Ir and NiAl, derived from measurements (three are those of functionals that match molecular beams, one of them RPBE), the mean absolute error was 0.41 eV (46% of the mean size) in rev-vdW-DF2, 0.50 (55%) in r²SCAN+rVV10, 0.35 (39%) in optB88-vdW and 0.16 (18%) in RPBE. On average rev-vdW-DF2 put the 7 from the gas 0.56 eV (77%) too low, the 5 splittings on the surface 0.29 eV (31%) too low and the 3 recombinations 0.28 eV (22%) too high. In rev-vdW-DF2, 29 differences between them of over 0.2 eV (0.87 on average) were 58% off, and 86% had the right sign. So rev-vdW-DF2 missed our pass mark (0.2 eV and 25%, with differences under 50% off and 85% right in sign). RPBE met it. Trends between faces are barely tested. No measured case had a halogen, a precursor or a large ligand, or was on Mo or a silicide.", "A random 162 steps were searched again on PET-MAD alone, about three times as hard and from another seed. In rev-vdW-DF2 its top was over 0.1 eV lower (about 14% of a typical barrier) in 24, and that much higher in 11. Only 10 of the lower ones were converged saddles that lead to the products, and those were at most 0.5 eV lower.", "As a test of the program alone, VASP made r²SCAN+rVV10 single points on the same structures for 1099 steps of smaller fragments without spin. Its barriers differed from our DFT code's by a mean 0.004 eV (0.6% of their mean size), and by at most 0.03."], "outcome": "The top is a saddle that was converged on DFT's forces, with a negative curvature along its mode. DFT relaxations from its two sides gave the structures before and after it. Those could stop at 0.05 eV/Å, so either may be a shelf and no true minimum.", "top_above_the_reactants_eV": {"rev-vdW-DF2": 0.58, "r²SCAN+rVV10": 0.68, "optB88-vdW": 0.58, "RPBE": 0.62, "range": "0.10 eV, 16% of their mean size (0.10 eV without RPBE)"}, "reaction_energy_eV": {"rev-vdW-DF2": 0.17, "r²SCAN+rVV10": 0.24, "optB88-vdW": 0.18, "RPBE": 0.04, "range": "0.20 eV, 127% of their mean size (0.07 eV without RPBE)", "signs": "agree"}, "rates": {"about": "By transition-state theory, at kT/h over the highest in free energy of the top and the two sides, with no tunnelling, diffusion or count of equivalent paths. Where two fragments meet, a constant is per site, and is to be multiplied by both coverages. The adsorbate's atoms vibrate harmonically on a rigid slab, with imaginary modes and those under 50 cm⁻¹ raised to that, which understates the entropy of what is loosely bound.", "°C": [200, 300, 400], "forward": {"rev-vdW-DF2_zero_point_change_to_the_top_eV": 0.0, "rev-vdW-DF2_prefactor_over_the_top_at_300_°C_per_s": "3.2e+12", "log10_rate_constant_per_s": {"rev-vdW-DF2": [6.3, 7.4, 8.2], "r²SCAN+rVV10": [5.3, 6.6, 7.5], "optB88-vdW": [6.3, 7.4, 8.2], "RPBE": [5.9, 7.1, 7.9], "range": [1.0, 0.8, 0.7], "range_without_RPBE": [1.0, 0.8, 0.7]}}, "backward": {"rev-vdW-DF2_zero_point_change_to_the_top_eV": -0.01, "rev-vdW-DF2_prefactor_over_the_top_at_300_°C_per_s": "1.5e+12", "log10_rate_constant_per_s": {"rev-vdW-DF2": [8.0, 8.7, 9.3], "r²SCAN+rVV10": [7.6, 8.4, 9.0], "optB88-vdW": [8.1, 8.8, 9.3], "RPBE": [6.2, 7.3, 8.0], "range": [1.9, 1.5, 1.3], "range_without_RPBE": [0.5, 0.4, 0.3]}}}, "in_rev-vdW-DF2": {"apart": {"Si(CH3)(OC(CH3)(CHC(CH3)(O)))*": "Si to 3 Co; C to 1 Co (×2); C to 3 Co; O to 2 Co", "acac*": "C to 1 Co (×2); O to 2 Co (×2); C to 2 Co", "SiCH3*": "Si to 3 Co"}, "along_the_path": {"before": {"eV_against_the_top_on_the_structures_mesh": -0.41, "parting_Si5–O6_Å": 1.69, "bonded": "Si to 3 Co; C to 1 Co (×2); C to 2 Co; O to 2 Co"}, "top": {"eV_against_the_top_on_the_structures_mesh": 0.0, "parting_Si5–O6_Å": 2.2, "bonded": "Si to 3 Co; O to 2 Co (×2); C to 1 Co (×2); C to 2 Co"}, "after": {"eV_against_the_top_on_the_structures_mesh": -0.18, "parting_Si5–O6_Å": 3.31, "bonded": "Si to 3 Co; O to 2 Co (×2); C to 1 Co (×2); C to 2 Co"}}, "at_the_top": {"bonds_to_the_slab_Å": {"Si5–Co(s)": [2.2, 2.21, 2.39], "O6–Co(s)": [2.08, 2.12], "C7–Co(s)": [2.0], "C12–Co(s)": [2.23, 2.25], "C14–Co(s)": [2.01], "O19–Co(s)": [1.97, 2.08]}, "own_bonds_Å": {"C1–Si5": 1.88, "Si5–O6": 2.2, "O6–C7": 1.38, "C7–C8": 1.51, "C7–C12": 1.46, "C12–C14": 1.46, "C14–C15": 1.51, "C14–O19": 1.36}, "bader_charge_e": -0.66, "bader_charges_e": {"C1": -0.71, "Si5": 1.25, "O6": -1.11, "C7": 0.42, "C8": 0.03, "C12": -0.17, "C14": 0.47, "C15": 0.03, "O19": -1.05}, "work_function_eV": {"clean": 5.21, "with_it": 3.87}, "d_band_centre_of_the_bonded_atoms_when_clean_eV": -1.39, "moment_of_the_cell_μB": {"clean": 106.89, "with_it": 104.24}, "largest_move_of_a_slab_atom_Å": 0.2, "wavenumbers_cm-1": "32i 92 102 116 125 128 142 161 198 200 216 232 246 257 273 299 330 363 389 444 472 546 615 703 717 740 789 810 881 926 971 991 1002 1073 1161 1188 1207 1211 1339 1344 1353 1388 1391 1402 1408 1420 1422 2896 2901 2940 2958 2963 3016 3018 3022 3024 3030", "structure_Å": "C1 0.00 0.00 3.56; H2 0.67 0.78 3.95; H3 -1.00 0.13 3.99; H4 0.40 -0.98 3.85; Si5 -0.08 0.11 1.69; O6 -1.18 2.01 1.78; C7 -1.19 3.38 1.99; C8 -0.15 3.88 2.96; H9 -0.13 4.98 2.99; H10 -0.37 3.49 3.97; H11 0.85 3.53 2.66; C12 -2.50 4.04 1.96; H13 -2.50 5.02 2.44; C14 -3.80 3.38 1.98; C15 -4.84 3.87 2.95; H16 -4.84 4.97 3.02; H17 -4.64 3.44 3.95; H18 -5.85 3.54 2.64; O19 -3.89 2.05 1.68; Co(s) -1.33 -0.42 -0.04; Co(s) 1.27 -0.33 0.00; Co(s) -0.04 1.84 0.05; Co(s) -2.52 1.69 0.16; Co(s) -1.27 4.04 0.10; Co(s) -3.75 4.07 0.09; Co(s) -5.01 1.80 0.08"}}, "run_times": ["a search for a fragment's poses with the learned potential PET-MAD (83 atoms): 1,126 s on 16 vCPUs (AMD EPYC).", "a search for a step's saddles with the learned potential PET-MAD (83 atoms): 1,283 s on 16 vCPUs (Intel Xeon).", "rev-vdW-DF2 search for a saddle and its ends in our DFT code, with the learned potential PET-MAD choosing the steps, 2 runs (83 atoms): 787 to 1,859 s each on 16 vCPUs (AMD EPYC).", "rev-vdW-DF2 relaxation of a slab in our DFT code (64 atoms): 82 s on 16 vCPUs (Intel Xeon).", "rev-vdW-DF2 single point on a slab in our DFT code, with a search for lower electronic states, 3 runs (64 to 83 atoms): 138 to 573 s each on 16 vCPUs (Intel Xeon).", "r²SCAN+rVV10 single point on a slab in our DFT code, with a search for lower electronic states, 2 runs (64 to 83 atoms): 241 to 327 s each on 16 vCPUs (AMD EPYC).", "optB88-vdW single point on a slab in our DFT code, with a search for lower electronic states, 2 runs (64 to 83 atoms): 277 to 294 s each on 16 vCPUs (Intel Xeon).", "RPBE single point on a slab in our DFT code, with a search for lower electronic states, 2 runs (64 to 83 atoms): 124 to 194 s each on 16 vCPUs (AMD EPYC, Intel Xeon).", "searches for saddles and their ends with a learned potential, and not DFT (83 atoms): 31 s on one shared H100.", "rev-vdW-DF2 force constants of an adsorbate by finite differences in our DFT code, 4 runs (83 atoms): 661 to 1,911 s each on 16 vCPUs (AMD EPYC, Intel Xeon)."]}